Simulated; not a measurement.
{"formula": "Ca2NAt", "space_group": "R-3m", "property": "relaxed structure and formation energy", "method": {"name": "r²SCAN", "program": "our DFT code", "known_error": "On compounds other than oxides and halides in our tests, it missed measured formation enthalpies by 0.06 eV per atom and volumes by 1.6% on average."}, "notes": ["A learned potential took the relaxation's first steps, and DFT finished it. No distortion of lower symmetry was looked for, except any that an order of spins or orbitals brings, so the crystal may be unstable against one.", "The values with spin–orbit coupling rest on a further run, with no atom moved. All the others leave it out. In our tests on six compounds, our DFT code and VASP differed by 0.01 eV per atom on average in the coupling's effect on the formation energy.", "The hull is built from a list of measured and predicted phases of these elements, in the same method. Most of those were relaxed by a learned potential and then loosely by DFT, which in a few left the potential's cell as it was.", "Nearly all the compounds of At from which the hull is built are copies of like elements' compounds, so a missing competing phase is likelier than usual.", "Spin–orbit coupling, left out unless a result names it, is strong in At. In our r²SCAN tests it raised four astatides' formation energies by 0.2 eV per At atom, lowered KAtF₄'s by as much, and narrowed the astatides' gaps by up to 0.9 eV.", "Astatine has no stable isotope, so this crystal is radioactive.", "The gap in r²SCAN is typically 20 to 30% too narrow, by our tests.", "With spin–orbit coupling a gap in r²SCAN is usually too narrow, so it needn't be nearer the real one than the gap without."], "caution": "Some of these results are doubtful; see the notes after them.", "values": {"formation_energy_eV_per_atom": -1.224, "energy_above_hull_meV_per_atom": 0, "band_gap_eV": 2.31, "gap_is_direct": true, "least_direct_gap_eV": 2.31, "density_g_per_cm3": 5.29, "volume_Å3_per_atom": 23.86, "magnetic_order": "none", "formation_energy_with_spin_orbit_eV_per_atom": -1.167, "band_gap_with_spin_orbit_eV": 1.4, "least_direct_gap_with_spin_orbit_eV": 1.4, "dimensions_of_bonding": 3, "is_polar": false, "nearest_neighbours_Å": {"Ca–N": 2.52, "Ca–At": 3.37}, "neighbours": {"Ca": "3 N at 2.52 Å, 3 Ca at 3.25 Å and 3 At at 3.37 Å [CaN₃At₃ octahedron, angles 70 to 100°]", "N": "6 Ca at 2.52 Å", "At": "6 Ca at 3.37 Å"}, "lowest_mixture_of_other_formulas": [{"formula": "Ca3NAt3", "space_group": "C2/m", "share_of_atoms": 0.583, "formation_energy_eV_per_atom": -1.391, "structure_is_by_analogy": true}, {"formula": "Ca3N2", "space_group": "Ia-3", "share_of_atoms": 0.417, "formation_energy_eV_per_atom": -0.953, "structure_is_from": "the Materials Project"}], "energy_above_that_mixture_meV_per_atom": -16}, "structure": {"cell": {"a": 3.851, "c": 22.293}, "sites": [["Ca", "6c", 0, 0, 0.2803], ["N", "3a", 0, 0, 0], ["At", "3b", 0, 0, 0.5]], "relaxed_in": "r²SCAN", "before_relaxation": {"source": "a guess, made by putting other elements into another crystal's structure, with its cell estimated from like compounds, by learned potentials and a fit to DFT's volumes", "space_group": "R-3m", "cell": {"a": 3.824, "c": 22.547}, "sites": [["Ca", "6c", 0, 0, 0.2815], ["N", "3a", 0, 0, 0], ["At", "3b", 0, 0, 0.5]]}}, "notes_on_the_results": {"notes": ["Through its 3 N, Ca shares edges with 3 Ca, and corners with 9 Ca (Ca–N–Ca 100 to 180°). That count leaves out At.", "The formation energy is relative to fcc Ca, N₂ molecules and solid At₂ (a calculated form, as the solid has never been made).", "Another structure of this formula, one built by analogy with a form of Ca₂NI, in space group P6_3/mmc, lies 1 meV per atom below the crystal, which counts as a tie, and has nearly the same volume.", "The relaxed crystal is itself among the listed phases, one built by analogy with a form of Sr₂NI.", "No moments survive from a start with parallel spins.", "The band gap is direct, at Γ."]}, "run_times": {"relaxation_and_ground_state": ["The learned potential PET-MAD, first guess at the structure, which DFT may not use (4 atoms): 17 s on 4 vCPUs (AMD EPYC).", "Our DFT code, r²SCAN single point, 3 runs (4 atoms): from 5 s (64 k-points) to 16 s (100 k-points, spin-polarised) on 4 vCPUs (Intel Xeon), summing to 30 s.", "Our DFT code, r²SCAN relaxation (4 atoms, 100 k-points, 11 steps): 34 s on 4 vCPUs (Intel Xeon).", "Our DFT code, r²SCAN single point with band energies, 2 runs (4 atoms, 100 k-points): 4 s (bands at 3 k-points) and 10 s (bands at 80 k-points) on 4 vCPUs (Intel Xeon).", "Our DFT code, r²SCAN+SOC single point with band energies (4 atoms, 64 k-points, bands at 8 k-points): 19 s on 4 vCPUs (Intel Xeon).", "Our DFT code, r²SCAN+SOC single point with band energies (4 atoms, 64 k-points, with a search for the band edges over many further k-points): 10 s on 16 vCPUs (AMD EPYC).", "Together these used 10 vCPU-minutes."]}}